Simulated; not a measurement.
{"property": "capture of carriers at a defect's level", "host": "β-Si₃N₄", "formula": "Si3N4", "space_group": "P6_3/m", "defect": "B on a site of Si next to C on a site of Si", "symbol": "B_Si–C_Si", "level": "(+1/0)", "method": "Every value is calculated by DFT, and not measured, in our plane-wave PAW DFT code. Each is under its method's name: the screened hybrid HSE06; DD-r²SCAN, which is r²SCAN with a share of 1/ε∞ = 0.248 of unscreened exact exchange; the middle-range hybrid HISS; or plain r²SCAN, whose gap is too narrow. The cell has 168 sites, on r²SCAN's lattice, with one mean-value k-point and smooth cutoffs centred on 480 eV (HSE06 and HISS) and 510 eV (DD-r²SCAN and r²SCAN). Each charge's start came from a search of many sites, shapes and spins in r²SCAN and HSE06, on an earlier build. HSE06 relaxed those starts. To find two states that a downhill path joins, one charge's structure is then given the other charge and relaxed. Each method relaxed both states at those spins, and followed each along the line through the minima, with closed shells kept unpolarised. Lower electronic states were searched for at both minima's structures, and not at the other points. The points take a looser SCF tolerance than the default, which moved a test's energy by under 0.2 meV. Where the carrier leaves its orbital on the defect, the difference of the two curves is extended as a straight line. Levels have Kumagai and Oba's correction (Phys. Rev. B 89, 195205), and count from that method's own band edges. The ions beyond the cell are added, as a second vibration that a point charge displaces, to the relaxation energies, Huang–Rhys factors, light, barriers and cross-sections. Cross-sections follow Alkauskas, Yan and Van de Walle (Phys. Rev. B 90, 075202), on each method's anharmonic curves. All take HSE06's electron–phonon coupling with the bands within 26 meV of the edge, uncorrected for the cell's charge, and a point charge's Sommerfeld factor at HSE06's harmonic mean mass. That analysis is by our own code. There is no spin–orbit coupling, dispersion term, vibrational entropy or narrowing of the gap by vibrations.", "lab_check": {"result": "This kind missed most of the marks that were set before it was compared with measurements. Only its levels passed. The figures are HSE06's, mostly for Si, Ge and GaN, and no gate oxide or silicon nitride was checked.", "levels": "Passed in HSE06 and DD-r²SCAN, and missed in the other two. 55 of 57 were found, and missed by 0.13 eV on average (10% of the gap), and by up to 0.67. DD-r²SCAN's missed by 0.13, HISS's by 0.18 and r²SCAN's by 0.28. Differences within a host missed by 0.14 eV, which is 90% of their mean size, though those over 0.2 eV had the right sign in 93% of pairs. The only three in oxides (Ga₂O₃ and ZnO) were all about 0.4 eV too shallow (34 to 71% of their depth). HSE06's gaps of GaN and AlN are 8% too narrow, and the other hybrids' 5 to 16% too wide. Oxides' gaps may be further off.", "relaxation_energies": "Missed. 20 were too large by 0.17 eV on average (53% of the measured mean), as an offset and not a factor, and the other hybrids' were larger still. In GaN about 0.07 eV of that comes from how the measured ones are defined. Changes within a host were good to 28%, and those over 0.1 eV had the right sign in 96% of pairs. Ten phonon energies were 37% too low, largely as they leave out the ions beyond the cell.", "light": "Missed. All 16 energies were too low, by 0.45 eV on average (17%; DD-r²SCAN's missed by 12% and HISS's by 11%) and by up to 1.3 in ZnO, though changes over 0.2 eV within a host all had the right sign. Ten widths in GaN were within 11% on average, but their order was unreliable.", "cross_sections": "Missed badly. 30 of 44 got a value. The 16 that release under three times their relaxation energy were off by a median factor of 10, and by up to 10⁵. The other 14 were off by a median factor of about 6,000, and by up to 10¹⁰ or more, nearly all too low, as were all 7 at attractive centres.", "barriers": "Missed. The cross-sections' own had a value for only 11, which missed by 0.02 eV on average, or as much as their size. Of the 16 classical barriers on the curves, 8 were under 0.1 eV, and the rest were 0.12 to 2.3 eV. So a high barrier or a small cross-section here doesn't show that the real capture is slow."}, "known_error": "A random sample, of 69 levels of 25 defects, was repeated in HSE06 in a cell about twice as large, at one k-point. In gaps over 2 eV the levels moved by 0.3% of the gap on average, the relaxation energies by 1.5% of their mean and the barriers by 5% of theirs. In narrower gaps those were 1.3%, 7% and 27%, the last mostly in a few cases. Cross-sections typically moved under twofold, but at worst by over 10⁵ (in Ge). By the later, fuller set of those repeats, about one in nine distances between the minima, and one in seven Huang–Rhys factors, moved by 10% or more. Searching 26 crossings in all coordinates changed their barriers by about 20% of their mean, and lowered 5 by over 0.1 eV. In a small cell, VASP's HSE06 repeated 172 sums of the two relaxation energies to 0.3% of their mean in the wider gaps, and to 0.5% in the narrower. In one more it ended in another electronic state, and was 55% higher. A barrier that rests on an extended curve is rough. Searching 61 defects again, with three times the random moves, found a lower state at 7 of their 183 stable charges (4%).", "definitions": "Q is the mass-weighted distance along the straight line from the higher charge's minimum (x = 0) to the lower's (x = 1). A charge's relaxation energy is its energy at the other's structure above its own minimum. Its phonon energy is from the cell's curvature along Q about that minimum, and its Huang–Rhys factor counts the phonons in its relaxation. A barrier on the curves is the least classical energy at which the two states meet, with the carrier at its band's edge. Tunnelling or a crossing off the line can make a real activation energy far lower, and a repulsive centre's field adds to it. Marcus's is (released − λ)²/4λ, for the mean relaxation energy λ, where the two are within twofold. A capture is inverted if it releases more than the final charge's relaxation energy. Light's energies are vertical ones, between the level and that band's edge. They're given where they lie in the gap and both charges keep the carrier on the defect, and don't show that it glows. A width is at half height, for a Gaussian. It takes one vibration along the line for all those in the cell, and so is narrower than they would give wherever soft and stiff ones both take part. A cross-section is for direct capture by many phonons alone, into one final structure, and is the coefficient over √(3kT/m), with the density-of-states mass. It leaves out capture through excited or hydrogen-like states, other vibrations, Auger capture and light, so a real one can be far larger. The carrier is taken to be in its band, though many oxides trap holes by themselves. A host's atom between the sites, with an empty site beside it, has sometimes just swung aside by about 1 Å, with its bonds whole. A small v is a vacancy.", "notes_with_values_in_HSE06_unless_they_name_another_method": ["Some of these results are doubtful; see the notes after them."], "band_gap_eV": {"HSE06": 5.77, "DD-r²SCAN": 6.95, "HISS": 6.62, "r²SCAN": 4.99}, "level_above_valence_band_eV": {"HSE06": 0.86, "DD-r²SCAN": 1.41, "HISS": 1.3, "r²SCAN": 0.31}, "distance_between_the_minima_u½Å": {"HSE06": 1.41, "DD-r²SCAN": 1.42, "HISS": 1.45, "r²SCAN": 1.31}, "longest_move_of_an_atom_Å": {"HSE06": 0.22, "DD-r²SCAN": 0.2, "HISS": 0.19, "r²SCAN": 0.22}, "part_of_each_relaxation_energy_from_ions_beyond_the_cell_eV": 0.21, "states": [{"charge": 1, "net_spin_μB": 2, "structure_in_HSE06": "One C lies 0.69 Å from a 4-fold site of Si, with 3 N at 1.37 to 1.39 Å. One B lies on a 4-fold site of Si, with 4 N at 1.55 to 1.61 Å. Those two atoms are 3.82 Å apart.", "relaxation_is_a_rough_one_from_an_extended_curve_in": "r²SCAN", "relaxation_energy_eV": {"HSE06": 0.91, "DD-r²SCAN": 1.02, "HISS": 1.08, "r²SCAN": 0.72}, "phonon_energy_meV": {"HSE06": 56, "DD-r²SCAN": 58, "HISS": 59, "r²SCAN": 54}, "Huang_Rhys_factor": {"HSE06": 14.0, "DD-r²SCAN": 16.0, "HISS": 17.0, "r²SCAN": 11.0}}, {"charge": 0, "net_spin_μB": 1, "structure_in_HSE06": "One C lies 0.64 Å from a 4-fold site of Si, with 3 N at 1.38 to 1.40 Å. One B lies on a 4-fold site of Si, with 4 N at 1.54 to 1.62 Å. Those two atoms are 3.65 Å apart.", "relaxation_energy_eV": {"HSE06": 1.07, "DD-r²SCAN": 1.16, "HISS": 1.22, "r²SCAN": 0.92}, "phonon_energy_meV": {"HSE06": 61, "DD-r²SCAN": 64, "HISS": 65, "r²SCAN": 59}, "Huang_Rhys_factor": {"HSE06": 16.0, "DD-r²SCAN": 17.0, "HISS": 17.0, "r²SCAN": 14.0}}], "electron_capture": {"reaction": "B_Si–C_Si(+1) + e⁻ → B_Si–C_Si(0)", "centre": "attractive", "energy_released_eV": {"HSE06": 4.91, "DD-r²SCAN": 5.54, "HISS": 5.33, "r²SCAN": 4.68}, "barrier_rests_on_an_extended_curve_in": "HSE06, DD-r²SCAN, HISS and r²SCAN", "barrier_on_the_curves_eV": {"HSE06": "over 2.5", "DD-r²SCAN": "over 2.5", "HISS": "over 2.5", "r²SCAN": "over 2.5"}, "Marcus's_barrier_eV": {"HSE06": "over 2.5", "DD-r²SCAN": "over 2.5", "HISS": "over 2.5", "r²SCAN": "over 2.5"}, "emitted_light_eV": {"HSE06": 3.84, "DD-r²SCAN": 4.38, "HISS": 4.11, "r²SCAN": 3.76}, "its_width_at_0_K_eV": {"HSE06": 0.67, "DD-r²SCAN": 0.7, "HISS": 0.72, "r²SCAN": 0.63}, "absorbed_light_that_frees_the_carrier_eV": {"DD-r²SCAN": 6.55, "HISS": 6.41}, "doubts_on_the_cross_section": "In HSE06 the capture releases over three times its relaxation energy, where one vibration gives far too little, and other routes usually take over. An attractive centre often captures much faster through its hydrogen-like states.", "direct_multiphonon_cross_section_at_300_K_cm²": {"HSE06": "under 1e-24", "DD-r²SCAN": "under 1e-24", "HISS": "under 1e-24", "r²SCAN": "under 1e-24"}, "in_HSE06": {"coupling_eV_per_u½Å": 0.021, "coupling_taken_at": "B_Si–C_Si(0)", "Sommerfeld_factor_at_300_K": 14.0}}, "hole_capture": {"reaction": "B_Si–C_Si(0) + h⁺ → B_Si–C_Si(+1)", "centre": "neutral", "energy_released_eV": {"HSE06": 0.86, "DD-r²SCAN": 1.41, "HISS": 1.3, "r²SCAN": 0.31}, "barrier_rests_on_an_extended_curve_in": "DD-r²SCAN and HISS", "barrier_on_the_curves_eV": {"HSE06": 0.0, "DD-r²SCAN": 0.05, "HISS": 0.01, "r²SCAN": 0.07}, "Marcus's_barrier_eV": {"HSE06": 0.0, "DD-r²SCAN": 0.02, "HISS": 0.0, "r²SCAN": 0.08}, "emitted_light_eV": {"DD-r²SCAN": 0.4, "HISS": 0.21}, "absorbed_light_that_frees_the_carrier_eV": {"HSE06": 1.92, "DD-r²SCAN": 2.57, "HISS": 2.52, "r²SCAN": 1.23}, "direct_multiphonon_cross_section_at_300_K_cm²": {"HSE06": 1.3e-14, "DD-r²SCAN": 5.9e-15, "HISS": 1.1e-14, "r²SCAN": 1.6e-15}, "its_range_among_the_hybrids_in_decades": 0.3, "in_HSE06": {"coupling_eV_per_u½Å": 0.056, "coupling_taken_at": "B_Si–C_Si(+1)", "Sommerfeld_factor_at_300_K": 1.0, "coefficient_at_300_K_cm³_per_s": 1.6e-07, "cross_section_cm²": {"150 K": 2e-14, "450 K": 1e-14}, "its_activation_energy_near_300_K_eV": -0.02}}, "agreement_between_methods": {"the_level_lies": {"in the gap's lower half": "HSE06, DD-r²SCAN, HISS and r²SCAN"}, "the_lower_barrier_on_the_curves_is": {"the hole's": "HSE06, DD-r²SCAN, HISS and r²SCAN"}, "the_electron's_capture_is": {"inverted": "HSE06, DD-r²SCAN, HISS and r²SCAN"}, "the_hole's_capture_is": {"not inverted": "HSE06 and r²SCAN", "inverted": "DD-r²SCAN and HISS"}, "range_of_λ_among_the_hybrids_as_percent_of_its_mean": 15}, "atoms_in_HSE06": {"orbital_that_takes_the_carrier": "By Löwdin's projections at x = 0.5 and one k-point, which can make like atoms differ, it has 66% on N7 (mostly p), 8% on N8 (mostly p), 6% on N6 (mostly p) and 6% on N5 (mostly p), and 2% on the half of the atoms that is furthest from the defect.", "bonds_and_near_distances_that_change_most_Å_from_+1_to_0": ["Si1–N7 1.806 → 1.725", "N4–B1 1.554 → 1.624", "N7–B1 1.612 → 1.545", "Si1–N10 1.714 → 1.751", "Si1–N9 1.713 → 1.751", "N6–B1 1.574 → 1.610"], "columns": "atom | place at x = 0, in Å from the defect's middle | move to x = 1, in Å | moments at x = 0 and 1, in μB | Bader charges likewise", "nearest_atoms": ["C1 | -1.89 0.28 0.00 | 0.04 -0.02 0.00 | 0.01 0.00 | 1.43 1.44", "B1 | 1.89 -0.28 0.00 | -0.14 -0.10 0.00 | 0.04 0.03 | 2.28 2.26", "N1 | -2.63 -0.87 0.00 | -0.01 0.01 0.00 | 0.01 0.00 | -1.84 -1.85", "N2 | -1.53 0.86 -1.22 | 0.00 0.00 -0.01 | 0.01 0.00 | -1.80 -1.81", "N3 | -1.53 0.86 1.21 | 0.00 0.00 0.01 | 0.01 0.00 | -1.80 -1.81", "N4 | 1.55 1.23 0.00 | 0.01 0.00 0.00 | 0.01 0.00 | -2.32 -2.31", "N5 | 2.55 -0.76 -1.34 | -0.03 -0.04 -0.01 | 0.09 0.03 | -2.27 -2.31", "N6 | 2.55 -0.76 1.35 | -0.03 -0.04 0.01 | 0.09 0.03 | -2.27 -2.31", "N7 | 0.56 -1.19 0.00 | -0.19 0.12 0.00 | 1.38 0.71 | -1.07 -1.60", "Si1 | -0.05 -2.89 0.00 | 0.04 0.14 0.00 | 0.07 0.06 | 3.18 3.17", "N8 | 1.49 -3.61 -0.01 | -0.01 -0.01 0.00 | 0.07 0.00 | -2.35 -2.40", "N9 | -0.91 -3.26 -1.43 | 0.01 0.02 0.01 | 0.01 0.01 | -2.39 -2.39", "N10 | -0.91 -3.27 1.44 | 0.01 0.02 -0.01 | 0.01 0.01 | -2.39 -2.39"]}, "curves_in_HSE06": {"columns": "x | Q in u½Å | the cell's energy in eV above its own minimum, of B_Si–C_Si(+1) | of B_Si–C_Si(0). Brackets mark a point that the curve leaves out, as one charge's electrons are changing their state there or before it, and a dash one that wasn't obtained.", "points": ["-1.92 | -2.72 | 2.582 | –", "-1.39 | -1.97 | 1.389 | –", "-0.90 | -1.27 | 0.595 | (2.863)", "-0.44 | -0.62 | 0.140 | 1.738", "0.00 | 0.00 | 0.000 | 0.861", "0.25 | 0.35 | 0.046 | 0.489", "0.50 | 0.71 | 0.183 | 0.219", "0.75 | 1.06 | 0.407 | 0.055", "1.00 | 1.41 | 0.708 | 0.000", "1.40 | 1.97 | (1.144) | 0.141", "1.83 | 2.58 | – | 0.598", "2.27 | 3.20 | – | 1.394", "2.74 | 3.86 | – | 2.588"]}, "host_crystal": {"primitive_cell_Å": ["0.0000 0.0000 -2.9061", "3.8027 -6.5865 0.0000", "-7.6055 0.0000 0.0000"], "supercell_matrix": [[0, 2, 1], [0, 1, -1], [-4, -1, 0]], "nearest_image_Å": 13.2, "means_over_directions_in_r²SCAN": {"optical_permittivity": 4.02, "static_permittivity": 7.75, "mean_longitudinal_optical_phonon_meV": 130}, "masses_of_one_band_and_valley_in_HSE06": {"electron": {"density_of_states": 0.71, "harmonic_mean": 0.47}, "hole": {"density_of_states": 1.0, "harmonic_mean": 0.96}}}, "notes_on_the_results": {"notes_with_values_in_HSE06_unless_they_name_another_method": ["This B_Si–C_Si(0) lies 0.26 eV above the lowest that was found at that charge, and so is metastable. The level between the two charges' lowest states is at 0.60 eV from the valence band's edge."]}, "run_times": ["HSE06 relaxation and search for lower electronic states in our DFT code, 4 runs (168 atoms): 18 to 30 s each on one H100.", "HSE06 in our DFT code: both charges' relaxations, the points of both curves, and the searches for lower electronic states (168 atoms): 177 s on one H100.", "HSE06 relaxation of the perfect supercell, and band edges in the primitive cell, in our DFT code (168 atoms): 27 s on one H200.", "HSE06 electron–phonon couplings with the band edges in our DFT code (168 atoms): 124 s on one H100.", "DD-r²SCAN in our DFT code: both charges' relaxations, the points of both curves, and the searches for lower electronic states (168 atoms): 228 s on one H100.", "DD-r²SCAN relaxation of the perfect supercell, and band edges in the primitive cell, in our DFT code (168 atoms): 17 s on one H200.", "HISS in our DFT code: both charges' relaxations, the points of both curves, and the searches for lower electronic states (168 atoms): 241 s on one H100.", "HISS relaxation of the perfect supercell, and band edges in the primitive cell, in our DFT code (168 atoms): 37 s on one H200.", "r²SCAN in our DFT code: both charges' relaxations, the points of both curves, and the searches for lower electronic states (168 atoms): 643 s on 32 vCPUs (Intel Xeon 6975P-C).", "r²SCAN relaxation of the perfect supercell, and band edges in the primitive cell, in our DFT code (168 atoms): 12 s on 32 vCPUs (AMD EPYC)."]}